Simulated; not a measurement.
{"formula": "VRu2Pd", "space_group": "P4/mmm", "property": "electric field gradients and quadrupole couplings", "method": {"name": "r²SCAN", "program": "our DFT code", "known_error": "In our tests on 74 crystals, 83 quadrupole couplings of various elements lay typically 10% from the measured ones, and within 25% four times in five, though small ones can be far off."}, "notes": ["The gradients are for atoms at rest. Vzz is the tensor's principal value of largest size. A coupling is the size of eQVzz/h, for the isotope's tabulated quadrupole moment Q (Stone, IAEA, INDC(NDS)-0833, 2021).", "The gradient at Pd is what is left of large parts that cancel. In our repeats of gradients over 0.3 × 10²¹ V/m² that passed our other checks, our DFT code's and VASP's sizes differed by over a quarter at 3 of 36 sites of Pd and 12 of 55 of Pt."], "caution": "Some of these results are doubtful; see the notes after them.", "values": {"sites": {"V": {"Vzz_1e21_V_per_m2": -0.91, "asymmetry": 0.0, "Vzz_axis": "along c", "isotope": "51V", "quadrupole_coupling_size_MHz": 1.15, "highest_NQR_line_MHz": 0.246}, "Ru": {"Vzz_1e21_V_per_m2": -1.0, "asymmetry": 0.0, "isotope": "101Ru", "quadrupole_coupling_size_MHz": 11.2, "highest_NQR_line_MHz": 3.35}, "Pd": {"Vzz_1e21_V_per_m2": -1.14, "asymmetry": 0.0, "isotope": "105Pd", "quadrupole_coupling_size_MHz": 18.2, "highest_NQR_line_MHz": 5.45}}}, "structure": {"cell": {"a": 3.812, "c": 3.751}, "sites": [["V", "1a", 0, 0, 0], ["Ru", "2e", 0, 0.5, 0.5], ["Pd", "1c", 0.5, 0.5, 0]], "relaxed_in": "r²SCAN", "starting_structure": "a calculated one from the Alexandria database"}, "ground_state": {"method": "r²SCAN", "program": "our DFT code", "energy_above_hull_meV_per_atom": 110, "magnetic_order": "none"}, "notes_on_the_results": {"notes": ["By Löwdin's projections, V's d orbitals hold 3.81 electrons, and dxy + dx²−y² − (dxz + dyz)/2 − dz² is −0.03, with z along the axis of Vzz. These counts move charge from anions to cations, so they compare only between sites with like neighbours, and to about 0.03 electron. A positive imbalance makes Vzz more positive, but uneven p orbitals, which aren't counted, often outweigh it.", "At Ru and Pd, a coarser mesh of k-points may change the gradient by up to a quarter, or by 0.04 × 10²¹ V/m² where it is small."]}, "run_times": {"this_property": ["Our DFT code, r²SCAN single point with electric field gradients (4 atoms, 18,000 k-points): 20 s on 16 vCPUs (Intel Xeon).", "Our DFT code, r²SCAN single point with electric field gradients (4 atoms, 6,750 k-points): 38 s on 4 vCPUs (Intel Xeon).", "Our DFT code, r²SCAN single point (4 atoms, 3,920 k-points): 36 s on 4 vCPUs (Intel Xeon).", "Together these used 10 vCPU-minutes."]}}